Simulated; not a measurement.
{"formula": "K2AgVS4", "space_group": "Fddd", "property": "relaxed structure and ground state", "method": {"name": "PBE+U (U = 2.4 eV on V)", "program": "dft", "in_general": "The crystal is relaxed with density functional theory in a plane-wave PAW code, using PBE+U, with spin. That is PBE, a GGA functional, with Dudarev's U of 2.4 eV on V, 2.8 eV on Cr, 3.9 eV on Mn, 3.5 eV on Fe, 3.32 eV on Co, 6.2 eV on Ni, 4.38 eV on Mo and 6.2 eV on W. DFT starts from a learned potential's guess (PET-MAD or PET-OMat) where that lies near the starting structure, and from the starting structure too where the guess goes far. A few collinear magnetic orders are tried wherever a moment survives, and the relaxation keeps the starting symmetry unless such an order, or an order of the orbitals, lowers it. All this is at 0 K, for perfectly ordered crystals, without zero-point energy, spin–orbit coupling or long-range dispersion forces. Each U acts on the metal's d orbitals, made orthogonal to its neighbours' orbitals. The values are those that Wang et al. use (2021, Sci. Rep. 11, 15496), but we refitted V's, Cr's and Fe's to measured enthalpies, since theirs act on other orbitals and are too strong on these. With a U the d electrons can settle in several states, so the DFT code searches for the lowest within the cell. Where its orbitals have less symmetry than the crystal, the atoms are free to follow."}, "structure": {"origin_choice": 2, "cell": {"a": 5.841, "b": 13.255, "c": 22.691}, "sites": [["K", "16g", 0.125, 0.125, 0.4446], ["Ag", "8a", 0.125, 0.125, 0.125], ["V", "8b", 0.125, 0.125, 0.625], ["S", "32h", 0.078, 0.2758, 0.9315]], "relaxed_in": "PBE+U (U = 2.4 eV on V)", "starting_structure": "a measured one from the Crystallography Open Database", "before_relaxation": {"space_group": "Fddd", "origin_choice": 2, "cell": {"a": 5.807, "b": 12.939, "c": 22.296}, "sites": [["K", "16g", 0.125, 0.125, 0.4442], ["Ag", "8a", 0.125, 0.125, 0.125], ["V", "8b", 0.125, 0.125, 0.625], ["S", "32h", 0.0781, 0.2739, 0.9324]]}}, "values": {"volume_Å3_per_atom": 27.45, "density_g_per_cm3": 2.76, "band_gap_eV": 1.47, "least_direct_gap_eV": 1.56, "magnetic_order": "none"}, "measured": ["Measured at an unlisted temperature: a = 5.807 Å, b = 12.939 Å and c = 22.296 Å (Bensch and Dürichen, Chemische Berichte, 1996; COD 1509426). The relaxed volume is 4.9% larger. In the measured cell, the relaxed fractional coordinates put every atom within 0.04 Å of its measured place."], "notes_on_the_results": {"notes": ["Relaxed K₂AgVS₄: space group Fddd, 16 atoms in the primitive cell, 27.45 Å³ per atom, 2.76 g/cm³", "Neighbours: K has 8 S at 3.32 to 3.78 Å. Ag has 4 S at 2.53 Å and 2 V at 2.92 Å [AgS₄ tetrahedron, angles 93 to 119°]. V has 4 S at 2.19 Å and 2 Ag at 2.92 Å [VS₄ tetrahedron, angles 106 to 114°]. S has 1 V at 2.19 Å, 1 Ag at 2.53 Å (V–S–Ag 76°) and 4 K at 3.32 to 3.78 Å. The shortest K–Ag distance is 3.95 Å and K–V 3.95 Å.", "Formation energy: not given, since in PBE+U it is measured from an energy of V fitted to oxides and halides, which may not hold here. In our tests in r²SCAN+U such fitted energies put FeS₂, MoS₂, VN, WC and NiAl 0.3 to 0.6 eV per atom above their measured enthalpies.", "Energy above competing phases: not given, for the same reason.", "Magnetism: no moments survive from a start with parallel spins.", "Occupations of the d shells' natural orbitals, out of 1 for each spin, with U = 2.4 eV on V: V, 0.45, 0.43 × 2, 0.29, 0.27 in both spins.", "Band gap (PBE+U): 1.47 eV, indirect, from a point near k = (0.48, 0, 0) to Γ. The least direct gap is 1.56 eV, at a point near k = (0.48, 0, 0). Here k is in the reciprocal axes of the conventional cell."], "on_the_method": {"caveats": ["Formation energy: not given, since in PBE+U it is measured from an energy of V fitted to oxides and halides, which may not hold here. In our tests in r²SCAN+U such fitted energies put FeS₂, MoS₂, VN, WC and NiAl 0.3 to 0.6 eV per atom above their measured enthalpies."]}}, "run_times": {"this_calculation": ["PBE+U single point, 2 runs (16 atoms): 12 s (20 k-points, spin-polarised) and 15 s (120 k-points) on 4 vCPUs (AMD EPYC).", "PBE+U relaxation (16 atoms, 20 k-points, 6 steps): 16 s on 4 vCPUs (AMD EPYC).", "PBE+U single point with band energies (16 atoms, 120 k-points, bands at 43 k-points): 26 s on 16 vCPUs (Intel Xeon).", "PBE+U single point with band energies, 2 runs (16 atoms, 120 k-points): 26 s (bands at 26 k-points) and 29 s (bands at 23 k-points) on 4 vCPUs (AMD EPYC).", "Together these used 13 vCPU-minutes."]}}